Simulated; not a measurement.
{"formula": "CaO2", "space_group": "I4/mmm", "property": "spin–orbit splittings at the band edges", "method": {"name": "r²SCAN with spin–orbit coupling", "program": "dft", "known_error": "In our tests on 11 semiconductors with no atom heavier than tellurium, r²SCAN's split-off energies were typically 5% under the measured ones (in Carrier and Wei, arXiv:cond-mat/0403409), while its gaps are usually too narrow, and its spin splittings have had only one test against measurement (Sakano et al., arXiv:1205.3005)."}, "notes": ["The bands, and so the gap, were made self-consistent with spin–orbit coupling, with no atom moved.", "The crystal has an inversion, which with time reversal keeps every level twofold, so no band's spins are split.", "Coordinates of k are in the reciprocal axes of the conventional cell.", "The remaining notes are on the crystal's structure and ground state.", "A real form can lie above another if it is made at high pressure or temperature. DFT can also misrank two forms, as r²SCAN puts rutile above anatase, and hcp Co above bcc.", "The gap in r²SCAN is typically 20 to 30% too narrow, by our tests."], "structure": {"cell": {"a": 3.268, "c": 6.734}, "sites": [["Ca", "2a", 0, 0, 0], ["O", "4e", 0, 0, 0.389]], "relaxed_in": "r²SCAN", "starting_structure": "a calculated one from the Materials Project"}, "values": {"r²SCAN_gap_without_the_coupling_eV": 3.63, "r²SCAN_gap_with_the_coupling_eV": 3.62, "valence_top_at": "near k = (0.21, 0, 1)", "conduction_bottom_at": "near k = (0, 0, 0.69)", "valence_spin_splitting_meV": 0, "valence_spin_splitting_coefficient_α_eV_Å": 0, "conduction_spin_splitting_meV": 0, "conduction_spin_splitting_coefficient_α_eV_Å": 0}, "ground_state": {"method": "r²SCAN", "program": "dft", "energy_above_hull_meV_per_atom": 80, "magnetic_order": "none"}, "notes_on_the_results": {"notes": ["Without the coupling, neither edge is a threefold level that lies clear of the other bands, so no split-off energy is given.", "The remaining notes are on the crystal's structure and ground state.", "The crystal lies 80 meV per atom above another structure of this formula, one from OQMD in space group C2/c."]}, "run_times": {"this_property": ["r²SCAN+SOC single point with band energies (3 atoms, 245 k-points, with a search for the band edges): 8 s on 4 vCPUs (AMD EPYC)."]}}